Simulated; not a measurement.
{"formula": "RbNa2Au3As2", "space_group": "R-3m", "property": "phonon spectrum", "method": {"name": "harmonic phonons by finite displacements in r²SCAN+rVV10", "program": "The DFT code for the forces and phonopy 4.13 for the interpolation, with our own scripts for the force constants and sums", "known_error": "In our tests of r²SCAN on insulators without moments, the highest optical frequency at Γ, without any longitudinal shift, was typically 1.3% from the measured one (91 crystals) and the entropy at 298 K 1.2% (62), with nine in ten within about 6 and 4%, but one soft polar mode was 30% too low."}, "notes": ["The force constants are from frozen waves at 4 distinct wavevectors, on a superlattice that is at least 11 Å across.", "The LO–TO splitting is from Born charges and ε∞ found by perturbation theory with r²SCAN.", "The optical frequencies at Γ are without the shift of the longitudinal modes.", "The sums over the modes are given whether or not the crystal survives to each temperature, and leave out anharmonicity and thermal expansion.", "An instability between the calculated wavevectors could be missed, as could a weak one to a uniform strain.", "The Debye temperature is that of a Debye spectrum with the same mean frequency, and can lie far from the usual one, which rests on the sound waves.", "The dispersion's lines are in the reciprocal axes of the conventional cell, and run from Γ up to the wave that doubles the primitive cell. A point with * is interpolated, which is least sure for the lowest branches, and can make a real mode imaginary. At ζ = 0 the longitudinal modes have their shift for that direction.", "Wavevectors q are in the reciprocal axes of the conventional cell.", "The values leave out spin–orbit coupling.", "The remaining notes are on the crystal's structure and ground state.", "The ground state's two gaps alone don't show whether spin–orbit coupling has inverted the bands.", "With spin–orbit coupling a gap in r²SCAN+rVV10 is usually too narrow, unless the bands are inverted, so it needn't be nearer the real one than the gap without."], "caution": "The crystal's structure or ground state is in some doubt; see the notes after the results.", "structure": {"cell": {"a": 5.815, "c": 19.708}, "sites": [["Rb", "3a", 0, 0, 0], ["Na", "6c", 0, 0, 0.417], ["Au", "9d", 0.5, 0, 0.5], ["As", "6c", 0, 0, 0.2623]], "relaxed_in": "r²SCAN+rVV10", "starting_structure": "a calculated one, made by putting other elements into a structure from the Materials Project or the Crystallography Open Database and relaxing it with the learned potential PET-OMat"}, "values": {"has_imaginary_modes": false, "highest_frequency_cm-1": 246, "optical_frequencies_at_gamma_cm-1": [31, 56, 56, 73, 73, 83, 83, 87, 104, 104, 105, 114, 114, 130, 138, 138, 164, 173, 173, 224, 232], "highest_longitudinal_frequency_at_gamma_cm-1": 246, "frequencies_at_zone_boundary_cm-1": {"q = (1/2, 0, 1/2)": [24, 40, 45, 50, 53, 58, 64, 70, 73, 80, 80, 101, 106, 111, 113, 116, 122, 140, 153, 168, 169, 174, 226, 234], "q = (0, 1/2, 1)": [25, 39, 43, 50, 53, 63, 64, 64, 67, 71, 87, 96, 101, 106, 112, 118, 138, 145, 156, 167, 167, 171, 224, 228], "q = (0, 0, 3/2)": [30, 30, 31, 44, 57, 57, 64, 64, 85, 85, 90, 108, 108, 110, 110, 119, 125, 138, 138, 168, 175, 175, 227, 244]}, "dispersion_cm-1": {"(ζ, 0, 0)": {"ζ = 0": [0, 0, 0, 31, 56, 57, 73, 74, 83, 86, 87, 104, 104, 105, 114, 118, 130, 138, 138, 164, 173, 184, 224, 232], "ζ = 3/8*": [22, 33, 42, 48, 54, 57, 64, 70, 74, 76, 85, 99, 104, 112, 113, 120, 124, 141, 154, 158, 173, 176, 227, 232], "ζ = 3/4*": [28, 30, 37, 44, 55, 55, 64, 73, 78, 80, 83, 103, 107, 111, 112, 120, 121, 138, 149, 166, 174, 178, 220, 237], "ζ = 9/8*": [25, 29, 32, 38, 56, 57, 67, 68, 82, 84, 86, 105, 110, 112, 112, 115, 121, 139, 143, 169, 174, 178, 222, 241], "ζ = 3/2": [25, 39, 43, 50, 53, 63, 64, 64, 67, 71, 87, 96, 101, 106, 112, 118, 138, 145, 156, 167, 167, 171, 224, 228]}, "(ζ, ζ, 0)": {"ζ = 0": [0, 0, 0, 31, 56, 57, 73, 74, 83, 86, 87, 104, 104, 105, 114, 118, 130, 138, 138, 164, 173, 184, 224, 232], "ζ = 1/6*": [22, 27, 32, 47, 53, 54, 67, 72, 75, 79, 86, 101, 106, 111, 114, 118, 125, 141, 149, 159, 173, 179, 226, 232], "ζ = 1/4*": [32, 36, 37, 49, 53, 59, 63, 71, 71, 75, 86, 96, 106, 112, 114, 118, 126, 143, 156, 157, 172, 174, 228, 231], "ζ = 1/3*": [38, 39, 45, 47, 49, 52, 67, 70, 71, 72, 90, 90, 106, 107, 117, 118, 130, 143, 156, 162, 169, 172, 228, 229], "ζ = 1/2": [25, 39, 43, 50, 53, 63, 64, 64, 67, 71, 87, 96, 101, 106, 112, 118, 138, 145, 156, 167, 167, 171, 224, 228]}, "(0, 0, ζ)": {"ζ = 0": [0, 0, 0, 31, 56, 56, 73, 73, 83, 83, 92, 104, 104, 105, 114, 114, 138, 138, 148, 164, 173, 173, 224, 246], "ζ = 3/8*": [11, 11, 18, 31, 56, 56, 71, 71, 83, 83, 92, 104, 104, 107, 114, 114, 138, 138, 140, 168, 173, 173, 224, 246], "ζ = 3/4*": [20, 20, 31, 33, 56, 56, 68, 68, 84, 84, 91, 106, 106, 113, 113, 113, 130, 138, 138, 172, 174, 174, 224, 245], "ζ = 9/8*": [27, 27, 31, 41, 57, 57, 66, 66, 84, 84, 90, 107, 107, 111, 111, 121, 122, 138, 138, 170, 175, 175, 226, 244], "ζ = 3/2": [30, 30, 31, 44, 57, 57, 64, 64, 85, 85, 90, 108, 108, 110, 110, 119, 125, 138, 138, 168, 175, 175, 227, 244]}}, "density_of_states": {"bin_width_cm-1": 20, "percent_of_modes": [1, 11, 14, 16, 8, 17, 7, 8, 12, 0, 1, 8, 0]}, "mean_frequency_cm-1": 107, "mean_frequency_by_element_cm-1": {"Rb": 79, "Na": 119, "Au": 77, "As": 152}, "debye_temperature_of_the_mean_frequency_K": 205, "widest_gap_cm-1": 35, "branch_groups": [{"branches": 22, "range_cm-1": [0, 184], "kinetic_energy_percent": {"Au": 39, "Na": 27, "As": 20, "Rb": 14}}, {"branches": 2, "range_cm-1": [219, 246], "kinetic_energy_percent": {"As": 75, "Au": 23}}], "zero_point_energy_meV_per_atom": 19.8, "vibrational_free_energy_meV_per_atom": {"50 K": 18, "100 K": 10, "200 K": -20, "298 K": -62, "600 K": -236, "1000 K": -525}, "vibrational_entropy_J_per_K_mol_atoms": {"50 K": 9.3, "100 K": 21.0, "200 K": 36.3, "298 K": 45.8, "600 K": 63.0, "1000 K": 75.7}, "isochoric_heat_capacity_J_per_K_mol_atoms": {"50 K": 13.1, "100 K": 20.1, "200 K": 23.5, "298 K": 24.3, "600 K": 24.8, "1000 K": 24.9}, "isochoric_specific_heat_at_298_K_J_per_g_K": 0.223, "mean_on_site_force_constant_N_per_m": {"Rb": 34, "Na": 20, "Au": 104, "As": 118}, "rms_displacement_along_one_axis_at_298_K_Å": {"Rb": 0.138, "Na": 0.174, "Au": 0.132, "As": 0.12}, "rms_displacement_along_one_axis_at_0_K_Å": {"Rb": 0.052, "Na": 0.082, "Au": 0.04, "As": 0.045}, "rms_displacement_by_axis_at_298_K_Å": {"Rb": {"c": 0.129, "perpendicular to c": 0.143}, "Na": {"c": 0.146, "perpendicular to c": 0.187}, "Au": {"c": 0.133, "perpendicular to c": 0.132}, "As": {"c": 0.101, "perpendicular to c": 0.128}}}, "ground_state": {"method": "r²SCAN+rVV10", "program": "dft", "energy_above_hull_meV_per_atom": 0, "magnetic_order": "none"}, "notes_on_the_results": {"notes": ["The zone's boundary is listed only where a wave doubles the cell. The softest mode there has 86% of its kinetic energy on Au and 11% on As, and moves the atoms mostly perpendicular to c. Au moves furthest.", "The remaining notes are on the crystal's structure and ground state.", "In r²SCAN+rVV10, a gap as narrow as this crystal's is often half the real one, or less."]}, "run_times": {"this_property": ["r²SCAN+rVV10 single point (8 atoms, 400 k-points): 25 s on 4 vCPUs (Intel Xeon).", "r²SCAN+rVV10 single point, 31 runs: from 18 s (8 atoms, 400 k-points) to 88 s (16 atoms, 200 k-points) on 16 vCPUs, summing to 27 min.", "r²SCAN DFPT permittivity and Born charges with their ground state (8 atoms, 200 k-points, 1,350-point k-mesh for the density and further k-points of its own for the field's response): 83 s on 16 vCPUs (Intel Xeon).", "phonopy, phonon spectrum and thermal properties from given force constants (8 atoms): 2 s on 4 vCPUs (AMD EPYC).", "phonopy, phonon density of states from given force constants (8 atoms): 2 s on 4 vCPUs (AMD EPYC).", "phonopy, phonon dispersion from given force constants (8 atoms): 1 s on 4 vCPUs (AMD EPYC).", "Together these used 7.6 vCPU-hours."]}}